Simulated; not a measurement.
{"material": "amorphous Ta₁O₁.₅₂N₀.₆₅ on monolayer WS₂", "family": "amorphous insulators on monolayer channels", "design": {"channel": "WS2", "host": "Ta", "guest": null, "share": 0.1, "nitrogen": 0.3}, "what": "one periodic stack of amorphous Ta₁O₁.₅₂N₀.₆₅ and monolayer WS₂, with two interfaces", "formula": "Ta35W12H8N23O57S24", "method": "A stack is periodic, with one perfect trigonal prismatic sheet of 12 formula units between the two faces of a film of the insulator. The film was melted and quenched alone by the learned potential PET-MAD, with every mass set to 25 u, and four hydrogens on each face, which extra anions balance (two H₂O in an oxide). Restraints kept it within 21 Å, the anions apart, and each hydrogen on an anion near its face. That potential, with D3's dispersion, laid the sheet on the film and set the stack's height. Then r²SCAN+rVV10 relaxed its atoms for up to about eight steps at Γ, and r²SCAN at one other k-point lined up the sheet and the film's middle by the potentials at their atoms. The insulator's edges are medians over 6 cells of the glass alone, which PET-MAD quenched and r²SCAN relaxed. They are from PBE0 with 1/ε∞ of exact exchange, in one snapshot of PET-MAD's zero-point and 300 K vibrations. The sheet is cut from the 2H crystal, as r²SCAN+rVV10 relaxes that. Its edges are the free sheet's in HSE06, each moved as spin–orbit coupling moves r²SCAN's. The code is our DFT code, but for the crystal, the spin–orbit shifts and the glass's ε∞, which are VASP's.", "check_against_measurements": {"summary": "This method failed its check, against 20 barriers for holes by photoemission on MoS₂ and WS₂ of one or more layers. A change of insulator was 1.31 eV off (root mean square), where 0.5 was allowed and predicting no change gives 1.28. The values were 1.0 eV off, and the worst, one each of TiO₂ and ZnO, 2.5 eV. Three changes of channel on silica were 0.95 eV off, against 0.57. Six conduction edges by internal photoemission were from 0.4 eV too low to 1.4 eV too high. These figures are from before hydrogen was tethered to the anions in the melt. The channel's gap, which the barrier for electrons subtracts, is unchecked, as are the density, the permittivity and the bonds.", "properties": {}}, "caveats": ["The barriers rest on the dipoles of the film's faces, which the potential and the assumed amount of hydrogen set, and the standard errors leave that out. The potential feels no long-range field, and nothing keeps a film unpolarised. So a stack's barriers are for the film's middle, between faces whose own can differ by 2 eV. An insulator that is grown on a sheet may meet it quite differently, and its screening of the sheet's gap isn't included.", "A stack has a gap if r²SCAN gives it over 0.3 eV at its one k-point. The others are averaged in, and the mean is unsound if they are the majority.", "By our own rule, a cell is partly crystallised if its cations' strongest Bragg peak is over half a perfect crystal's. Glassy ones have 0.15 to 0.4 of it, and some lie between.", "The hybrid's gaps of these glasses can miss those of real films by about 2 eV either way. Silica's is 9.9 eV against a measured 8.9 (Afanas'ev and Stesmans, 2000).", "The quick quench leaves defects in some films, such as molecules of water, or silicon with under four anions."], "this_stack": {"electron_barrier_ev": 0.233, "hole_barrier_ev": 1.491, "r2scan_gap_at_one_k_point_ev": 1.934}, "mean_of_all_stacks": {"electron_barrier_ev": 0.352, "hole_barrier_ev": 1.37, "percent_with_a_gap": 93.75}, "partly_crystallised": false, "strongest_bragg_peak_of_the_cations": 0.348, "closest_pair_across_without_hydrogen": {"atoms": "S–O", "angstrom": 2.82}, "hydrogens_on_no_anion": 0, "oxygens_with_two_or_more_hydrogens": 1, "quench_ps": 13.8, "structure_from_learned_potential": {"lattice_angstrom": [[10.97, 0.0, 0.0], [-5.485, 9.5, 0.0], [0.0, 0.0, 26.048]], "sites_fractional": [["W", 0.1716, 0.6636, 0.057], ["S", 0.8388, 0.33, 0.9963], ["S", 0.8384, 0.3292, 0.1155], ["W", 0.3399, 0.9978, 0.057], ["S", 0.0062, 0.6634, 0.9965], ["S", 0.0046, 0.6629, 0.1163], ["W", 0.1718, 0.1634, 0.0565], ["S", 0.8384, 0.8298, 0.9965], ["S", 0.8381, 0.8292, 0.1165], ["W", 0.3382, 0.4966, 0.0568], ["S", 0.0052, 0.1628, 0.9966], ["S", 0.0054, 0.1633, 0.1166], ["W", 0.5058, 0.8303, 0.0573], ["S", 0.1716, 0.4964, 0.9972], ["S", 0.1708, 0.4962, 0.1165], ["W", 0.5053, 0.3303, 0.0563], ["S", 0.1727, 0.9969, 0.9969], ["S", 0.1724, 0.9968, 0.1159], ["W", 0.6718, 0.6634, 0.0564], ["S", 0.3382, 0.3302, 0.9967], ["S", 0.3389, 0.3303, 0.1164], ["W", 0.8385, 0.9962, 0.0566], ["S", 0.5043, 0.6636, 0.9969], ["S", 0.5053, 0.6629, 0.1167], ["W", 0.6719, 0.1629, 0.0562], ["S", 0.3397, 0.8309, 0.9979], ["S", 0.3386, 0.8303, 0.1171], ["W", 0.8387, 0.4968, 0.0562], ["S", 0.5053, 0.1635, 0.9965], ["S", 0.507, 0.1654, 0.1164], ["W", 0.0049, 0.8294, 0.0565], ["S", 0.6721, 0.497, 0.9963], ["S", 0.6719, 0.4969, 0.1158], ["W", 0.0047, 0.3288, 0.0564], ["S", 0.6712, 0.9956, 0.9967], ["S", 0.6725, 0.9978, 0.1166], ["N", 0.2617, 0.8251, 0.5845], ["Ta", 0.0424, 0.7455, 0.7642], ["Ta", 0.8243, 0.4411, 0.2665], ["N", 0.5422, 0.2247, 0.6265], ["O", 0.7124, 0.0233, 0.6726], ["O", 0.9363, 0.531, 0.62], ["O", 0.6829, 0.0927, 0.8397], ["N", 0.6325, 0.5545, 0.7868], ["O", 0.8844, 0.1305, 0.7557], ["O", 0.8192, 0.2685, 0.6421], ["Ta", 0.4338, 0.8551, 0.5201], ["O", 0.5159, 0.4211, 0.6942], ["Ta", 0.0649, 0.9936, 0.6186], ["O", 0.8193, 0.0951, 0.4809], ["N", 0.3695, 0.6673, 0.5521], ["Ta", 0.2674, 0.6335, 0.8276], ["Ta", 0.3302, 0.728, 0.6323], ["O", 0.6696, 0.6239, 0.3942], ["O", 0.6528, 0.8941, 0.558], ["Ta", 0.7099, 0.89, 0.6305], ["Ta", 0.2719, 0.4764, 0.5672], ["Ta", 0.8437, 0.9565, 0.5177], ["N", 0.219, 0.0226, 0.3296], ["N", 0.2449, 0.5196, 0.6394], ["Ta", 0.7418, 0.8568, 0.3022], ["O", 0.6752, 0.3876, 0.3766], ["O", 0.4321, 0.6105, 0.8451], ["Ta", 0.8236, 0.7212, 0.4411], ["N", 0.2213, 0.3012, 0.7126], ["Ta", 0.1158, 0.0667, 0.2862], ["Ta", 0.8495, 0.6814, 0.6502], ["Ta", 0.0826, 0.2836, 0.7634], ["O", 0.8166, 0.549, 0.4571], ["O", 0.4899, 0.0387, 0.5469], ["O", 0.8137, 0.5855, 0.3041], ["O", 0.747, 0.2392, 0.2801], ["O", 0.0233, 0.5066, 0.2818], ["O", 0.4386, 0.0523, 0.2556], ["N", 0.2093, 0.9891, 0.4623], ["Ta", 0.5637, 0.372, 0.583], ["N", 0.7179, 0.341, 0.716], ["O", 0.9287, 0.9214, 0.276], ["O", 0.7255, 0.3891, 0.5482], ["Ta", 0.2428, 0.3396, 0.3717], ["O", 0.603, 0.3782, 0.2731], ["Ta", 0.8917, 0.9576, 0.7496], ["O", 0.7086, 0.8581, 0.7821], ["Ta", 0.2246, 0.1164, 0.7351], ["Ta", 0.0369, 0.2761, 0.4866], ["N", 0.0854, 0.1037, 0.7834], ["O", 0.763, 0.9347, 0.3695], ["N", 0.7916, 0.8066, 0.68], ["O", 0.4056, 0.4254, 0.6025], ["O", 0.0323, 0.0181, 0.6923], ["O", 0.8339, 0.4772, 0.2014], ["Ta", 0.1346, 0.8497, 0.525], ["Ta", 0.6341, 0.1536, 0.6758], ["O", 0.2662, 0.805, 0.4865], ["O", 0.0855, 0.3135, 0.4174], ["Ta", 0.5918, 0.3739, 0.7637], ["Ta", 0.9013, 0.4297, 0.6859], ["O", 0.6493, 0.3152, 0.8215], ["Ta", 0.829, 0.4067, 0.4165], ["N", 0.3976, 0.793, 0.7887], ["O", 0.5427, 0.0805, 0.7427], ["O", 0.4403, 0.2798, 0.5283], ["Ta", 0.3738, 0.8986, 0.7353], ["Ta", 0.6762, 0.0177, 0.4096], ["Ta", 0.5545, 0.6696, 0.788], ["O", 0.5392, 0.9014, 0.4587], ["N", 0.4453, 0.9555, 0.6591], ["O", 0.0544, 0.3903, 0.5563], ["O", 0.255, 0.6861, 0.8949], ["O", 0.622, 0.666, 0.2973], ["O", 0.2083, 0.1238, 0.2236], ["N", 0.9036, 0.0012, 0.592], ["O", 0.2426, 0.7261, 0.6967], ["N", 0.0039, 0.8043, 0.6074], ["Ta", 0.9232, 0.4645, 0.55], ["O", 0.3969, 0.2298, 0.7681], ["O", 0.9334, 0.8216, 0.7856], ["O", 0.5153, 0.75, 0.6429], ["O", 0.0958, 0.6457, 0.808], ["N", 0.9691, 0.8265, 0.3942], ["O", 0.4311, 0.5991, 0.7311], ["O", 0.9856, 0.506, 0.3784], ["Ta", 0.6261, 0.507, 0.3351], ["N", 0.0419, 0.1019, 0.4984], ["O", 0.726, 0.8096, 0.4702], ["O", 0.694, 0.5653, 0.608], ["N", 0.9302, 0.6277, 0.7089], ["O", 0.7748, 0.2152, 0.4044], ["Ta", 0.3715, 0.03, 0.6058], ["O", 0.4215, 0.4069, 0.3402], ["O", 0.9103, 0.3724, 0.4814], ["N", 0.238, 0.3556, 0.5063], ["Ta", 0.1638, 0.9109, 0.3924], ["N", 0.2072, 0.0396, 0.5619], ["N", 0.2153, 0.9264, 0.7525], ["O", 0.2547, 0.5206, 0.3573], ["O", 0.0218, 0.64, 0.5254], ["Ta", 0.1591, 0.6085, 0.3327], ["O", 0.1216, 0.2228, 0.3188], ["O", 0.2001, 0.7639, 0.3761], ["O", 0.2865, 0.2458, 0.4221], ["O", 0.9426, 0.8259, 0.5065], ["N", 0.5525, 0.0072, 0.3578], ["O", 0.0234, 0.3995, 0.7261], ["O", 0.261, 0.0797, 0.6585], ["N", 0.6618, 0.9354, 0.2622], ["O", 0.1681, 0.4285, 0.8124], ["Ta", 0.3727, 0.4608, 0.6784], ["Ta", 0.2489, 0.1735, 0.4945], ["Ta", 0.5955, 0.0549, 0.2885], ["O", 0.2891, 0.7329, 0.2826], ["H", 0.2174, 0.0858, 0.1909], ["H", 0.2873, 0.7244, 0.2459], ["H", 0.3541, 0.0265, 0.2757], ["H", 0.5245, 0.2874, 0.2643], ["H", 0.593, 0.0092, 0.8336], ["H", 0.325, 0.7067, 0.921], ["H", 0.6604, 0.2332, 0.83], ["H", 0.7374, 0.0958, 0.8099]]}, "structure_after_r2scan": {"lattice_angstrom": [[10.97, 0.0, 0.0], [-5.485, 9.5, 0.0], [0.0, 0.0, 26.048]], "sites_fractional": [["W", 0.204, 0.6714, 0.0552], ["S", 0.8714, 0.3384, 0.9944], ["S", 0.8717, 0.3381, 0.1146], ["W", 0.3723, 0.0064, 0.0553], ["S", 0.038, 0.6717, 0.9947], ["S", 0.0367, 0.6706, 0.1155], ["W", 0.2046, 0.1721, 0.055], ["S", 0.8719, 0.8387, 0.9946], ["S", 0.8707, 0.838, 0.1151], ["W", 0.3714, 0.5054, 0.055], ["S", 0.0381, 0.1716, 0.9945], ["S", 0.0379, 0.1718, 0.1152], ["W", 0.5389, 0.8385, 0.0554], ["S", 0.2048, 0.5054, 0.9949], ["S", 0.2042, 0.5047, 0.1153], ["W", 0.5381, 0.3389, 0.0546], ["S", 0.2049, 0.005, 0.9951], ["S", 0.2049, 0.0051, 0.115], ["W", 0.7042, 0.6718, 0.0545], ["S", 0.3709, 0.3387, 0.9946], ["S", 0.3717, 0.3387, 0.1152], ["W", 0.8715, 0.0052, 0.0549], ["S", 0.5374, 0.6721, 0.9946], ["S", 0.5384, 0.6715, 0.1154], ["W", 0.705, 0.1718, 0.0547], ["S", 0.3724, 0.8398, 0.996], ["S", 0.3715, 0.8385, 0.1155], ["W", 0.8709, 0.5049, 0.0549], ["S", 0.5382, 0.1719, 0.9946], ["S", 0.5394, 0.1734, 0.1153], ["W", 0.0377, 0.8377, 0.0551], ["S", 0.7047, 0.5053, 0.9942], ["S", 0.7038, 0.5057, 0.1145], ["W", 0.038, 0.3381, 0.0547], ["S", 0.7047, 0.0047, 0.9947], ["S", 0.7055, 0.0059, 0.1153], ["N", 0.2601, 0.8457, 0.5823], ["Ta", 0.0689, 0.7496, 0.7524], ["Ta", 0.8089, 0.4253, 0.2682], ["N", 0.5447, 0.2299, 0.6285], ["O", 0.6939, 0.0082, 0.67], ["O", 0.9045, 0.5185, 0.6141], ["O", 0.6872, 0.0907, 0.8413], ["N", 0.6424, 0.5396, 0.7847], ["O", 0.8851, 0.1278, 0.7555], ["O", 0.8183, 0.2606, 0.6423], ["Ta", 0.4337, 0.8644, 0.5195], ["O", 0.5052, 0.4285, 0.6699], ["Ta", 0.0485, 0.9878, 0.6192], ["O", 0.7996, 0.0793, 0.4786], ["N", 0.3393, 0.6741, 0.5535], ["Ta", 0.2774, 0.6418, 0.825], ["Ta", 0.3115, 0.7434, 0.6315], ["O", 0.6597, 0.6064, 0.3979], ["O", 0.6287, 0.8844, 0.5576], ["Ta", 0.6864, 0.8686, 0.6318], ["Ta", 0.233, 0.4836, 0.5679], ["Ta", 0.8257, 0.9414, 0.5181], ["N", 0.1984, 0.0079, 0.3333], ["N", 0.2157, 0.5288, 0.641], ["Ta", 0.7227, 0.8438, 0.3036], ["O", 0.6532, 0.3694, 0.3805], ["O", 0.4428, 0.6157, 0.8411], ["Ta", 0.8104, 0.7027, 0.4462], ["N", 0.2205, 0.3167, 0.7091], ["Ta", 0.0984, 0.0583, 0.2903], ["Ta", 0.8362, 0.6795, 0.6523], ["Ta", 0.0821, 0.2893, 0.762], ["O", 0.8064, 0.5301, 0.4661], ["O", 0.4842, 0.0494, 0.5414], ["O", 0.7975, 0.569, 0.3072], ["O", 0.7287, 0.2216, 0.2786], ["O", 0.0053, 0.4885, 0.2862], ["O", 0.4138, 0.0319, 0.2558], ["N", 0.1953, 0.9949, 0.4631], ["Ta", 0.5396, 0.3919, 0.5969], ["N", 0.7217, 0.3439, 0.7147], ["O", 0.9118, 0.9115, 0.2805], ["O", 0.6876, 0.4058, 0.5514], ["Ta", 0.2308, 0.3352, 0.3764], ["O", 0.5869, 0.3634, 0.276], ["Ta", 0.8978, 0.9562, 0.7507], ["O", 0.7232, 0.8505, 0.7883], ["Ta", 0.2315, 0.1329, 0.7302], ["Ta", 0.0052, 0.2648, 0.4893], ["N", 0.0966, 0.1147, 0.7813], ["O", 0.7524, 0.9201, 0.3714], ["N", 0.7836, 0.8085, 0.6849], ["O", 0.3817, 0.4503, 0.5972], ["O", 0.0329, 0.0281, 0.6914], ["O", 0.8262, 0.4667, 0.2036], ["Ta", 0.131, 0.851, 0.5226], ["Ta", 0.6342, 0.1565, 0.6736], ["O", 0.2673, 0.8178, 0.4828], ["O", 0.0694, 0.3106, 0.4225], ["Ta", 0.6074, 0.3562, 0.7709], ["Ta", 0.9035, 0.4327, 0.6814], ["O", 0.6521, 0.2992, 0.8309], ["Ta", 0.8101, 0.389, 0.4161], ["N", 0.3986, 0.7974, 0.7831], ["O", 0.5502, 0.0945, 0.7438], ["O", 0.4005, 0.2533, 0.5502], ["Ta", 0.3838, 0.9184, 0.7329], ["Ta", 0.6672, 0.0094, 0.4077], ["Ta", 0.5696, 0.6613, 0.7871], ["O", 0.53, 0.8937, 0.4567], ["N", 0.4385, 0.9638, 0.6564], ["O", 0.0207, 0.3944, 0.5525], ["O", 0.2623, 0.6952, 0.8914], ["O", 0.6046, 0.6509, 0.3008], ["O", 0.1908, 0.1177, 0.2274], ["N", 0.8761, 0.975, 0.5921], ["O", 0.2145, 0.741, 0.6969], ["N", 0.0032, 0.8025, 0.617], ["Ta", 0.8812, 0.4696, 0.5409], ["O", 0.411, 0.249, 0.7597], ["O", 0.9592, 0.8271, 0.7763], ["O", 0.487, 0.7331, 0.6443], ["O", 0.104, 0.6503, 0.8018], ["N", 0.9586, 0.8039, 0.4], ["O", 0.4443, 0.6009, 0.7312], ["O", 0.9721, 0.5037, 0.3825], ["Ta", 0.6103, 0.4951, 0.3372], ["N", 0.0203, 0.0936, 0.5001], ["O", 0.7082, 0.7892, 0.4725], ["O", 0.6862, 0.5996, 0.6039], ["N", 0.9195, 0.6187, 0.7068], ["O", 0.7768, 0.2075, 0.3982], ["Ta", 0.3713, 0.0595, 0.5993], ["O", 0.4044, 0.3914, 0.3427], ["O", 0.8597, 0.3385, 0.4838], ["N", 0.2068, 0.3454, 0.5131], ["Ta", 0.1543, 0.8997, 0.3962], ["N", 0.1837, 0.0304, 0.5612], ["N", 0.233, 0.9528, 0.7495], ["O", 0.2444, 0.5146, 0.3608], ["O", 0.0227, 0.6456, 0.5243], ["Ta", 0.1447, 0.5979, 0.3354], ["O", 0.1037, 0.2105, 0.3262], ["O", 0.1944, 0.756, 0.3777], ["O", 0.2817, 0.2564, 0.4297], ["O", 0.9286, 0.8184, 0.5093], ["N", 0.5392, 0.0013, 0.3577], ["O", 0.0195, 0.4022, 0.7253], ["O", 0.257, 0.0977, 0.6528], ["N", 0.6428, 0.9202, 0.2622], ["O", 0.1733, 0.4356, 0.8104], ["Ta", 0.3618, 0.4832, 0.6736], ["Ta", 0.2272, 0.1743, 0.5007], ["Ta", 0.5754, 0.0399, 0.2876], ["O", 0.2697, 0.7187, 0.2832], ["H", 0.2465, 0.0968, 0.2042], ["H", 0.2625, 0.7036, 0.2467], ["H", 0.3317, 0.9997, 0.278], ["H", 0.5093, 0.2706, 0.2688], ["H", 0.5995, 0.0051, 0.8344], ["H", 0.3208, 0.773, 0.914], ["H", 0.664, 0.2131, 0.8371], ["H", 0.7453, 0.0977, 0.8119]]}, "definitions": "The barrier for holes is the channel's valence edge less the insulator's, and that for electrons is the insulator's conduction edge less the channel's. By our own rule, the glass's valence edge passes over one filled level for every 20 anions, which in oxides usually puts it 0.2 to 0.7 eV under the highest, and with nitrogen can put it further. Its conduction edge passes over up to as many empty levels that are spread over fewer than ten atoms.", "run_times": ["r²SCAN and HSE06 on the channel in our DFT code, 2 runs (3 to 12 atoms): 22 to 28 s each on 16 vCPUs (AMD EPYC, Intel Xeon).", "melt, quench and vibrations of the glass with PET-MAD, 6 runs (98 atoms): 1,614 to 2,679 s each on 4 vCPUs (AMD EPYC).", "r²SCAN relaxation of the glass in our DFT code, 6 runs (98 atoms): 198 to 735 s each on 16 vCPUs (AMD EPYC, Intel Xeon).", "levels of the glass in our DFT code, once with HSE06 and twice with dielectric-dependent PBE0, 6 runs (98 atoms): 195 to 745 s each on 16 vCPUs (AMD EPYC, Intel Xeon).", "melt and quench of the film with PET-MAD, 16 runs (123 atoms): 758 to 1,588 s each on 4 vCPUs (AMD EPYC, Intel Xeon).", "relaxation of the sheet on the film with PET-MAD and D3, 16 runs (159 atoms): 394 to 850 s each on 4 vCPUs (AMD EPYC).", "r²SCAN+rVV10 relaxation of the stack in our DFT code, 16 runs (159 atoms): 65 to 142 s each on 16 vCPUs (AMD EPYC, Intel Xeon)."]}